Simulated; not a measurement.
{"formula": "C13H15AlN2", "space_group": "P-1", "property": "electric field gradients and quadrupole couplings", "method": {"name": "r²SCAN+rVV10", "program": "dft", "known_error": "In our tests on 74 crystals, 83 quadrupole couplings of various elements lay typically 10% from the measured ones, and within 25% four times in five, though small ones can be far off."}, "notes": ["The gradients are for atoms at rest. Vzz is the tensor's principal value of largest size. A coupling is the size of eQVzz/h, for the isotope's tabulated quadrupole moment Q (Stone, IAEA, INDC(NDS)-0833, 2021). A site's number counts its element's sites in the structure's order.", "Our tests had no ²H, and no ¹⁴N in a molecule. Where water or a CH₃, NH₃ or NH₄ group turns, a measured coupling is an average, and can be far smaller.", "The remaining notes are on the crystal's structure and ground state.", "In a crystal of molecules, the gap in r²SCAN+rVV10 was typically 35 to 45% narrower than by G₀W₀ in our tests."], "caution": "Some of these results are doubtful; see the notes after them.", "values": {"sites": {"N1": {"Vzz_1e21_V_per_m2": -7.97, "asymmetry": 0.87, "isotope": "14N", "quadrupole_coupling_size_MHz": 3.94, "highest_NQR_line_MHz": 3.81}, "N2": {"Vzz_1e21_V_per_m2": -5.28, "asymmetry": 0.25, "isotope": "14N", "quadrupole_coupling_size_MHz": 2.61, "highest_NQR_line_MHz": 2.12}, "H1": {"Vzz_1e21_V_per_m2": 2.94, "asymmetry": 0.1, "isotope": "2H", "quadrupole_coupling_size_MHz": 0.203, "highest_NQR_line_MHz": 0.157}, "H2": {"Vzz_1e21_V_per_m2": 2.81, "asymmetry": 0.06, "isotope": "2H", "quadrupole_coupling_size_MHz": 0.194, "highest_NQR_line_MHz": 0.149}, "H3": {"Vzz_1e21_V_per_m2": 2.85, "asymmetry": 0.03, "isotope": "2H", "quadrupole_coupling_size_MHz": 0.197, "highest_NQR_line_MHz": 0.149}, "H4": {"Vzz_1e21_V_per_m2": 2.89, "asymmetry": 0.06, "isotope": "2H", "quadrupole_coupling_size_MHz": 0.2, "highest_NQR_line_MHz": 0.153}, "H5": {"Vzz_1e21_V_per_m2": 2.92, "asymmetry": 0.05, "isotope": "2H", "quadrupole_coupling_size_MHz": 0.202, "highest_NQR_line_MHz": 0.154}, "H6": {"Vzz_1e21_V_per_m2": 2.85, "asymmetry": 0.06, "isotope": "2H", "quadrupole_coupling_size_MHz": 0.197, "highest_NQR_line_MHz": 0.151}, "H7": {"Vzz_1e21_V_per_m2": 2.91, "asymmetry": 0.06, "isotope": "2H", "quadrupole_coupling_size_MHz": 0.201, "highest_NQR_line_MHz": 0.154}, "H8": {"Vzz_1e21_V_per_m2": 2.82, "asymmetry": 0.07, "isotope": "2H", "quadrupole_coupling_size_MHz": 0.195, "highest_NQR_line_MHz": 0.15}, "H9": {"Vzz_1e21_V_per_m2": 2.9, "asymmetry": 0.09, "isotope": "2H", "quadrupole_coupling_size_MHz": 0.201, "highest_NQR_line_MHz": 0.155}, "H10": {"Vzz_1e21_V_per_m2": 2.89, "asymmetry": 0.06, "isotope": "2H", "quadrupole_coupling_size_MHz": 0.199, "highest_NQR_line_MHz": 0.153}, "H11": {"Vzz_1e21_V_per_m2": 2.91, "asymmetry": 0.05, "isotope": "2H", "quadrupole_coupling_size_MHz": 0.201, "highest_NQR_line_MHz": 0.153}, "H12": {"Vzz_1e21_V_per_m2": 2.94, "asymmetry": 0.08, "isotope": "2H", "quadrupole_coupling_size_MHz": 0.203, "highest_NQR_line_MHz": 0.156}, "H13": {"Vzz_1e21_V_per_m2": 2.91, "asymmetry": 0.05, "isotope": "2H", "quadrupole_coupling_size_MHz": 0.201, "highest_NQR_line_MHz": 0.153}, "H14": {"Vzz_1e21_V_per_m2": 2.87, "asymmetry": 0.06, "isotope": "2H", "quadrupole_coupling_size_MHz": 0.198, "highest_NQR_line_MHz": 0.152}, "H15": {"Vzz_1e21_V_per_m2": 2.89, "asymmetry": 0.06, "isotope": "2H", "quadrupole_coupling_size_MHz": 0.2, "highest_NQR_line_MHz": 0.153}, "Al": {"Vzz_1e21_V_per_m2": -4.71, "asymmetry": 0.89, "Vzz_axis": "at 88° to its shortest bond (to N)", "isotope": "27Al", "quadrupole_coupling_size_MHz": 16.7, "highest_NQR_line_MHz": 4.5}, "C1": {"Vzz_1e21_V_per_m2": 2.88, "asymmetry": 0.22}, "C2": {"Vzz_1e21_V_per_m2": 2.44, "asymmetry": 0.91}, "C3": {"Vzz_1e21_V_per_m2": 1.72, "asymmetry": 0.48}, "C4": {"Vzz_1e21_V_per_m2": 3.98, "asymmetry": 0.06}, "C5": {"Vzz_1e21_V_per_m2": -2.84, "asymmetry": 0.55}, "C6": {"Vzz_1e21_V_per_m2": 2.81, "asymmetry": 0.26}, "C7": {"Vzz_1e21_V_per_m2": 2.81, "asymmetry": 0.01}, "C8": {"Vzz_1e21_V_per_m2": -2.92, "asymmetry": 0.96}, "C9": {"Vzz_1e21_V_per_m2": 2.05, "asymmetry": 0.29}, "C10": {"Vzz_1e21_V_per_m2": -2.03, "asymmetry": 0.1}, "C11": {"Vzz_1e21_V_per_m2": 2.3, "asymmetry": 0.17}, "C12": {"Vzz_1e21_V_per_m2": -2.05, "asymmetry": 0.07}, "C13": {"Vzz_1e21_V_per_m2": 3.07, "asymmetry": 0.2}}}, "structure": {"cell": {"a": 7.855, "b": 8.55, "c": 9.358, "alpha": 107.18, "beta": 109.04, "gamma": 91.71}, "sites": [["N", "2i", 0.0387, 0.2095, 0.0287], ["N", "2i", 0.1704, 0.0257, 0.8701], ["H", "2i", 0.0113, 0.6984, 0.6948], ["H", "2i", 0.0235, 0.3785, 0.8251], ["H", "2i", 0.1281, 0.2889, 0.5929], ["H", "2i", 0.157, 0.5371, 0.5423], ["H", "2i", 0.2089, 0.0758, 0.2944], ["H", "2i", 0.2595, 0.022, 0.5412], ["H", "2i", 0.2987, 0.6261, 0.834], ["H", "2i", 0.2797, 0.8604, 0.7258], ["H", "2i", 0.3186, 0.4285, 0.0583], ["H", "2i", 0.3893, 0.9552, 0.3123], ["H", "2i", 0.42, 0.6761, 1.0391], ["H", "2i", 0.4072, 0.721, 0.5395], ["H", "2i", 0.3984, 0.1327, 0.2537], ["H", "2i", 0.4749, 0.7934, 0.9321], ["H", "2i", 0.4827, 0.6622, 0.2939], ["Al", "2i", 0.2018, 0.8884, 0.0145], ["C", "2i", 0.0835, 0.2658, 0.8002], ["C", "2i", 0.099, 0.1689, 0.8995], ["C", "2i", 0.0937, 0.383, 0.3005], ["C", "2i", 0.1414, 0.2151, 0.6713], ["C", "2i", 0.1344, 0.3482, 0.1595], ["C", "2i", 0.1896, 0.5158, 0.4347], ["C", "2i", 0.2141, 0.0671, 0.6416], ["C", "2i", 0.2249, 0.9764, 0.7429], ["C", "2i", 0.2776, 0.4525, 0.1615], ["C", "2i", 0.308, 0.0253, 0.2405], ["C", "2i", 0.3289, 0.6195, 0.434], ["C", "2i", 0.3597, 0.73, 0.9446], ["C", "2i", 0.3719, 0.5854, 0.2964]], "relaxed_in": "r²SCAN+rVV10", "starting_structure": "a measured one from the Crystallography Open Database"}, "ground_state": {"method": "r²SCAN+rVV10", "program": "dft", "energy_above_hull_meV_per_atom": 198, "magnetic_order": "none"}, "notes_on_the_results": {"notes": ["By Löwdin's projections, Al's p orbital along the axis of Vzz holds 0.51 electrons, and the two across it 0.38 each on average. These counts move charge from anions to cations, so they compare only between sites with like neighbours, and to about 0.03 electron. In our tests an imbalance of under 0.2 electron followed the gradient poorly.", "Where the asymmetry is near 1, Vzz's sign and axis say little.", "The remaining notes are on the crystal's structure and ground state.", "Its volume ends 6% smaller than in the measured structure from which it began. The calculation leaves out thermal and zero-point expansion."]}, "run_times": {"this_property": ["r²SCAN+rVV10 single point with electric field gradients (62 atoms, 80 k-points): 32 s on 16 vCPUs (AMD EPYC).", "r²SCAN+rVV10 single point (62 atoms, 80 k-points): 34 s on 16 vCPUs (AMD EPYC).", "Together these used 18 vCPU-minutes."]}}